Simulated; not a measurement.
{"formula": "BaGeTeO6", "space_group": "P-6c2", "property": "point defect", "of": {"defect": "La on Ba's site"}, "method": {"name": "HSE06 supercell at one k-point, with the atoms held where r²SCAN left them after a search in PBEsol, and corrected for its size", "program": "VASP 6.6.1, with our DFT code for the band gap and the permittivities, and pydefect 0.10.1 for the correction", "known_error": "Twenty donors' levels were 0.13 eV from measured ones on average, but the eight deeper than 0.1 eV were 0.3 off and the worst 1.2."}, "notes": ["Charges from +1 to −1 were calculated, in a supercell of 72 atoms whose images lie 10.2 Å apart. There, at one mean-value k-point, away from Γ, VASP relaxed eleven defect structures with PBEsol, and then, with r²SCAN, the best at each charge that the defect held. A relaxation stops, often at its first step in the second functional, once it is predicted to gain under 4 meV more in the first or 8 meV in the second, and that gain is counted. One that runs out of steps may have up to 50 meV left. The size correction (after Kumagai and Oba) uses a static permittivity of 7.7 to 9.7 by axis.", "This La has its usual valence at a charge of +1, so at −1 the last electrons may be trapped on the host's atoms beside it. Only the nearest neighbours are listed, so longer bonds may be left out.", "The remaining notes are on the crystal's structure and ground state.", "The gap in r²SCAN is typically 20 to 30% too narrow, by our tests."], "caution": "Some of these results are doubtful; see the notes after them.", "values": {"host_band_gap_eV": 4.95, "stable_charges": null, "transition_levels": [{"charges": "+1/-1", "above_valence_band_eV": null, "below_conduction_band_eV": null}]}, "structure": {"cell": {"a": 5.109, "c": 11.669}, "sites": [["Ba", "2b", 0, 0, 0.25], ["Ge", "2c", "1/3", "2/3", 0], ["Te", "2e", "2/3", "1/3", 0], ["O", "12l", 0.0039, 0.3885, 0.093]], "relaxed_in": "r²SCAN", "starting_structure": "a calculated one from the Open Quantum Materials Database"}, "ground_state": {"method": "r²SCAN", "program": "our DFT code", "energy_above_hull_meV_per_atom": 0, "magnetic_order": "none"}, "notes_on_the_results": {"notes": ["VASP then ran HSE06 on three of the defect's structures and on the perfect cell, with the atoms held. Those are the states that were stable in r²SCAN or might become so, with any other spin that lay lowest in PBEsol but that neither of the two could hold, and the hybrid hasn't tested any other charge. The valence-band top is the perfect cell's highest level, moved by r²SCAN's step from its k-point to the true top, and the gap of 4.9 eV is HSE06's by our DFT code. These values leave out spin–orbit coupling, which hardly changes the ground state's gap.", "As the Fermi level rises through the gap, the defect's charge seems to go from +1 to −1. (+1/−1) isn't settled: at a charge of 0, the study in r²SCAN, with self-interaction taken out, traps its electron, and the hybrid binds it less than that study does, and by under 0.6 eV if at all, on a structure from that study. Whatever that state's energy, the charges +1 and −1 cross 4.38 eV above the valence-band top and 0.57 eV below the conduction-band bottom, so the donor level is at least that deep. The charge of −1 may not be stable at all, since the state at a charge of 0 may lie lower.", "Counting from the valence-band top, the study from r²SCAN's energies, in the same gap, has (+1/0) at 4.00 eV; (0/−1) unsettled at 4.77 eV. That study's energy at a charge of 0 isn't plain r²SCAN's, whose self-interaction tends to spread a carrier. The trapped electron's energy is taken from its orbital, as calculated in the same structure without that carrier. Not all of that study's levels are settled.", "At a charge of +1, it has 6 O at 2.57 Å, where Ba had 6 O at 2.69 Å. At a charge of −1, it has 6 O at 2.13 to 2.77 Å, where Ba had 6 O at 2.69 Å, and one O atom has moved 0.8 Å towards the defect's site.", "With self-interaction taken out, the study in r²SCAN traps an electron 0.95 eV from the conduction-band bottom, at a charge of 0. Methods can differ by half an eV or more on such a carrier, even on one structure.", "Where La has a partly filled d or f shell, its levels are less sure, since its structures and spins come from semilocal functionals, and a hybrid too can misplace such a shell. At a charge of −1 the extra electrons spread widely from each of the search's usual starting structures that settled in PBEsol, whose conduction band lies too low. So four distorted starting structures were relaxed again at a k-point where that band lies 0.55 eV higher. The lowest structure that kept those electrons localised was relaxed in r²SCAN at the usual k-point, and kept them there too.", "These further numbers aren't settled. A state at a charge of 0 isn't counted, since a carrier is bound less than in r²SCAN with its self-interaction taken out. If it is counted, then by HSE06's own states, at +1, 0 and −1, the metastable (+1/0) lies 0.29 eV below the conduction-band bottom.", "HSE06 often makes so wide a gap too narrow, by a few tenths of an eV or, in the widest, by over 2 eV, so levels may lie further from one edge or both than is given, and one just inside the true gap may be missed."]}, "run_times": {"this_property": ["Our DFT code, r²SCAN single point (18 atoms, 50 k-points): 15 s on 4 vCPUs (AMD EPYC).", "Our DFT code, HSE06 single point with band energies (18 atoms, 32 k-points, bands at 1 k-point): 45 s on 16 vCPUs (AMD EPYC).", "Our DFT code, r²SCAN single point with band energies (18 atoms, 108 k-points, bands at 4 k-points): 20 s on 4 vCPUs (AMD EPYC).", "Our DFT code, r²SCAN DFPT Γ-point phonons, permittivity and Born charges with their ground state (18 atoms, 50 k-points, further k-points of its own for the field's response): 74 s on 16 vCPUs (Intel Xeon).", "pydefect, finite-size charge corrections, 17 runs: 2 to 4 s each on 4 vCPUs, summing to 41 s.", "Its runs, timed or not, include those on the perfect crystal, and the semilocal search for the defect's structures."]}}